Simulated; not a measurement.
{"formula": "Ba4Sr3Ca4", "space_group": "C2/m", "property": "magnetic ground state among collinear orders", "method": {"name": "r²SCAN", "program": "dft", "known_error": "On metals with no moment on V to Ni or in an f shell in our tests, it told rightly whether a magnet has a net moment or is an antiferromagnet in 4 of 7, gave moments to 7 of 18 that have no magnetic order, and made weak magnets' moments several times too large. Its competing phases and elements may have used any of our builds. Put on one zero, their energies agreed within 0.13 meV per atom in nine of ten, but about one magnetic run in fifty ended in another state."}, "notes": ["The moments are spins alone, and a site's is that within a sphere whose radius is about 0.4 of its atom's shortest bond.", "A label such as Ba1 counts that element's sites, in the structure's order."], "caution": "Some of these results are doubtful; see the notes after them.", "values": {"magnetic_order": "antiferromagnetic", "kind_of_order_is_decided_in_this_method": true, "net_moment_μB_per_formula_unit": 0.0}, "structure": {"cell": {"a": 43.434, "b": 6.659, "c": 4.082, "beta": 92.17}, "sites": [["Ba", "4i", 0.0892, 0, 0.7145], ["Ba", "4i", 0.2735, 0, 0.1641], ["Sr", "2a", 0, 0, 0], ["Sr", "4i", 0.3645, 0, 0.9152], ["Ca", "4i", 0.1807, 0, 0.4485], ["Ca", "4i", 0.457, 0, 0.6584]], "relaxed_in": "r²SCAN", "starting_structure": "a calculated one from the Alexandria database"}, "ground_state": {"method": "r²SCAN", "program": "dft", "energy_above_hull_meV_per_atom": 32}, "notes_on_the_results": {"notes": ["By their coarse meshes of k-points, the list's energies can be several meV off.", "Spins are opposed in all of the Sr1–Sr1 pairs at 4.08 Å. The spins form alternating (1 1 −1) layers, 3.5 Å apart. Only some starts reach its moments, and DFT often gives such a metal moments that the real one lacks, so this one's may not be real.", "This is the lowest state found from eight collinear starts. The list's distances and energies, per magnetic atom, are from rougher runs with fewer k-points, on the structure relaxed from parallel spins. With the two compared states relaxed and with the full k-points, this state lies 171 meV per magnetic atom below the state without moments. The list leaves out further states, from −40 up. The atoms that count as magnetic here are 1/3 of the Sr.", "In its magnetic order, a distortion strains the crystal by up to 2.7% and shifts atoms by up to 0.03 Å, which is averaged out in the structure that is given."]}}